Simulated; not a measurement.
{"material": "rutile TiO₂, as a (100) film strained 25% of the way to the lattice of RhO₂", "wanted": "its permittivity, soft modes and gap, as a capacitor's dielectric", "series": ["rutile TiO₂, as a (hkl) film strained 25% of the way to the lattice of RhO₂: the film's plane changes", "rutile TiO₂, as a (100) film strained 25% of the way to the lattice of an electrode: the electrode changes", "rutile TiO₂, as a (100) film strained towards the lattice of RhO₂: the share of the misfit changes"], "method": "Plane-wave PAW DFT in VASP 6.6.1 (a patched build, r10), at 0 K and without spin, in a neutral periodic cell, Ti₈O₁₆. It has a cutoff of 600 eV, mostly the GW potentials, a correction for Pulay stress, and 16 k-points, moved a quarter of a step off Γ. The learned potential PET-MAD searched for distortions from 33 shaken starts, and PBEsol relaxed its lowest minimum. As that was polar, PBEsol also relaxed three starts with rutile's vibration at (½, ½, ¼) in place of the polar shift, of which none ended clearly lower. Since a modulated form came close, r²SCAN+rVV10 and the LDA relaxed it too, and it ended no more than 0.2 meV per formula unit lower. Each functional relaxed the atoms and the lattice itself, and went on downhill wherever a vibration at Γ was unstable, alone or with a strain, whose stiffness was taken from the learned potential. So only distortions with this cell's period were tried. The film is a bulk cell with no surfaces, which can stretch and shear out of its plane. Its strain is counted from the stress-free cell's lattice in the same functional, made tetragonal at its own volume, and is positive in tension. The electrode gives only its lattice, which is relaxed in that functional without spin. The misfit is between the two crystals' lattices, each averaged to its ideal phase's symmetry. Force constants are by central differences: along all 69 directions in PBEsol, and along the soft and polar ones (15 in r²SCAN+rVV10 and 15 in the LDA) in the others, with PBEsol's between the rest. Optical permittivities and Born charges are by perturbation theory, which VASP doesn't have for meta-GGAs. So each permittivity that is labelled r²SCAN+rVV10 has that functional's structure and forces, but PBEsol's optical part and Born charges on that structure. For fields of 1 MV/cm, the atoms are relaxed at fixed strain under the field's forces on their zero-field Born charges, with the symmetry that the field leaves. Gaps are on a finer mesh through Γ. A hybrid's is for the r²SCAN+rVV10 structure, as PBEsol's gap there plus the hybrid's change from it on a coarse mesh. The dielectric-dependent hybrid is PBE0 with its share of exact exchange set to 1 over PBEsol's mean optical permittivity there.", "definitions": "Permittivities are relative and at fixed strain, for one domain with classical ions at 0 K, and have no part from moving walls, hopping defects or carriers. a, b and c are the conventional axes of the ideal rutile structure, as this cell deforms them. Where it shears them, values along a, b and c are along the three perpendicular directions that lie nearest to them. A mean is a third of the trace. A numerical range is for every force constant being 0.1 eV/Å² stiffer or softer, and a permittivity is given as over a value where a direction that carries a dipole is too flat to resolve. The permittivity between two fields is the change in electric displacement over the change in field, each applied to the relaxed cell. An axis's soft mode is the lowest transverse vibration that gives at least a tenth of the ions' permittivity along it, or else the one that gives most. Where several give about a tenth, a slight change in the forces can change which that is. Even with no strain, a film's plane can split equal vibrations, and so their share. A negative frequency is an imaginary one. A polar distortion is one that allows a polarisation which the ions on their ideal sites wouldn't, and may be only a dopant's off-centring. Shifts are from the nearest ideal sites, less the anions' mean shift. Their polarisation has no part from the electrons, and includes that of the atoms that move around a dopant or vacancy, which isn't ferroelectricity. Space groups hold within 0.012 Å, and coordinations are Hoppe's effective ones. A cell's framework is the bonds of the cations on Ti's sites, up to 1.3 times each one's mean length. The cell counts as its phase while it keeps most of the ideal framework's bonds, gains few others, and keeps roughly its shape, so it may be tilted, distorted, or rebuilt around a dopant.", "known_errors": ["Against measurements, where the first method is judged by marks that were set beforehand. In these checks alone, a cell with any polar distortion counts as having a 1/ε of 0, since none of the measured crystals is ferroelectric.", "1/ε of rutile, anatase, SnO₂ and GeO₂ at room temperature, in r²SCAN+rVV10, PBEsol and the LDA: 7 values are off by a mean 27%, 31% and 21%, or with signs −23%, −31% and −19% (mark 20%). That misses.", "1/ε of rutile, titanates and BaZrO₃ under 50 K, in r²SCAN+rVV10, PBEsol and the LDA: 6 values are off by a mean 32%, 49% and 31%, or with signs −27%, −49% and −2.7% (mark 20%). That misses.", "1/ε between undoped oxides or their axes, in r²SCAN+rVV10, PBEsol and the LDA: 20 changes are off by 23%, 24% and 26% of their mean size (mark 50%); the sign is right in 20, 20 and 20 of 20 (mark 80%). That passes. Scored again afterwards, with each polar cell's own permittivity: 20 changes are off by 24%, 26% and 26% of their mean size; the sign is right in 20, 19 and 20 of 20.", "Anatase's soft mode under strain, with no measurement on strained rutile, in r²SCAN+rVV10, PBEsol and the LDA: 3 changes are off by 113%, 121% and 62% of their mean size (mark 50%); the sign is right in 3, 3 and 3 of 3 (mark 100%). That misses.", "SrTiO₃'s permittivity between ±1 MV/cm at room temperature, from a fit that is probably extrapolated, and which of two directions in rutile a field lowers more, in r²SCAN+rVV10, PBEsol and the LDA: 1 value is off by 39%, 54% and 17%, or with signs 39%, 54% and 17% (mark 30%); the sign is right in 1, 1 and 1 of 1 (mark 100%). That misses.", "Undoped oxides' soft modes at room temperature, in r²SCAN+rVV10, PBEsol and the LDA: 11 values are off by a mean 17%, 27% and 15%, or with signs −14%, −27% and −9% (mark 15%). That misses.", "Lattice constants from rutile to RuO₂, IrO₂ and SnO₂, in r²SCAN+rVV10, PBEsol and the LDA: 6 changes are off by 10%, 17% and 16% of their mean size (mark 20%); the sign is right in 6, 6 and 6 of 6 (mark 100%). That passes.", "Undoped oxides' lattice constants at room temperature, in r²SCAN+rVV10, PBEsol and the LDA: 12 values are off by a mean 0.2%, 0.3% and 1.2%, or with signs −0.2%, −0.3% and −1.2% (mark 0.5%). That passes.", "Undoped oxides' optical permittivity, which for the first method is PBEsol's on its structure, in r²SCAN+rVV10, PBEsol and the LDA: 7 values are off by a mean 15%, 16% and 15%, or with signs 15%, 16% and 15% (mark 10%). That misses.", "Undoped oxides' gaps, mostly optical ones, in HSE06, the dielectric-dependent hybrid, r²SCAN+rVV10, PBEsol and the LDA: 18 values are off by a mean 8%, 6%, 29%, 42% and 40%, or with signs −2.6%, 3.0%, −29%, −42% and −40% (mark 10%); 11 changes are off by 38%, 20%, 38%, 48% and 43% of their mean size (mark 50%); the sign is right in 10, 11, 10, 9 and 10 of 11 (mark 80%). That passes.", "Undoped rutile TiO₂ is much too soft here. Its permittivity in r²SCAN+rVV10 is about 270 along a and 440 along c, against a measured 90 and 167 at room temperature, and 115 and 251 at 4 K (Samara and Peercy). So it probably turns polar too readily with strain or dopants. In PBEsol even the stress-free crystal distorts, by its vibration at (½, ½, ¼), which the real one doesn't.", "A ferroelectric cell's permittivity is that of one frozen domain. So a dopant or strain that makes it more polar can lower it here, and yet raise it at room temperature, by bringing the Curie point nearer. No such permittivity has a check against measurements.", "A finer k-mesh moved a soft mode's force constant by up to 0.1 eV/Å² in rutile, anatase and SrTiO₃, which is about 3% of a permittivity of 100, and 30% of one of 1,000. Equivalent axes can differ by as much. Four cases were repeated whole on finer meshes, which moved their gaps by under 1%.", "In the first 63 repeats in Quantum ESPRESSO, with other potentials, PBEsol's 1/ε differed by a median 3%. Soft crystals differed more: KTaO₃'s permittivity was about 330 here and 2,500 there, and BaO's 109 and 75.", "The learned potential slightly favours polar forms. Of the first 135 cells that were searched again from another seed, two ended lower, by 1 and 4 meV per formula unit. "], "doubts": ["Some of these results are doubtful; see the notes after them."], "static_permittivity_normal_to_the_film": {"r²SCAN+rVV10": 372, "PBEsol": 339, "LDA": 251}, "static_permittivity_along_a_b_c": {"r²SCAN+rVV10": [372, 348, 1020], "PBEsol": [339, 308, 530], "LDA": [251, 233, 600]}, "mean_static_permittivity": {"r²SCAN+rVV10": 580, "PBEsol": 394, "LDA": 362}, "optical_permittivity_along_a_b_c": {"PBEsol on the r²SCAN+rVV10 structure": [7.53, 7.5, 8.88], "PBEsol": [7.42, 7.38, 8.67], "LDA": [7.57, 7.53, 8.89]}, "normal to the film": {"static_permittivity's_numerical_range": {"r²SCAN+rVV10": [339, 412], "PBEsol": [310, 374], "LDA": [235, 268]}, "permittivity_between_fields_of_±1_MV_per_cm": {"r²SCAN+rVV10": 247, "PBEsol": 309, "LDA": 205}, "polarisation_gained_in_each_field_uC_per_cm2": {"r²SCAN+rVV10": [21.81, 21.81], "PBEsol": [27.24, 27.24], "LDA": [18.03, 18.03]}, "energy_stored_in_each_field_J_per_cm3": {"r²SCAN+rVV10": [9.01, 9.01], "PBEsol": [10.42, 10.42], "LDA": [8.12, 8.12]}}, "soft_mode_along_a_b_c_per_cm": {"r²SCAN+rVV10": [96, 99, 69], "PBEsol": [99, 103, 93], "LDA": [117, 121, 91]}, "its_share_of_the_ions'_permittivity": {"r²SCAN+rVV10": [0.99, 0.99, 1.0], "PBEsol": [0.99, 0.99, 1.0], "LDA": [0.98, 0.98, 1.0]}, "the_cell's_lowest_and_highest_optical_vibration_per_cm": {"PBEsol": [23, 797]}, "gap_eV": {"r²SCAN+rVV10": 2.19, "PBEsol": 1.9, "LDA": 1.82, "HSE06": 3.39, "dielectric-dependent hybrid": 2.97}, "dielectric-dependent_hybrid's_share_of_exact_exchange": 0.126, "space_group": {"r²SCAN+rVV10": "Pnnm", "PBEsol": "Pnn2, with a polar distortion", "LDA": "Pnnm"}, "a_b_c_A": {"r²SCAN+rVV10": [4.574, 4.556, 2.984], "PBEsol": [4.586, 4.562, 2.974], "LDA": [4.542, 4.521, 2.955]}, "angles_deg": {"r²SCAN+rVV10": [90.0, 90.0, 90.0], "PBEsol": [90.0, 90.0, 90.0], "LDA": [90.0, 90.0, 90.0]}, "volume_per_formula_unit_A3": {"r²SCAN+rVV10": 31.09, "PBEsol": 31.11, "LDA": 30.33}, "mean_polar_shift_of_Ti_along_a_b_c_A": {"r²SCAN+rVV10": [0.0, 0.0, 0.0], "PBEsol": [0.0, 0.0, 0.061], "LDA": [0.0, 0.0, 0.0]}, "polarisation_of_the_ions'_shifts_by_formal_charges_uC_per_cm2": {"r²SCAN+rVV10": 0.0, "PBEsol": 12.6, "LDA": 0.0}, "as_a_film": {"normal_along_a_b_c": [1.0, 0.0, 0.0], "electrode's_a_c_A": {"r²SCAN+rVV10": [4.472, 3.085], "PBEsol": [4.467, 3.08], "LDA": [4.428, 3.061]}, "strain_of_a_c_that_sets_the_plane_percent": {"r²SCAN+rVV10": [-0.61, 1.14], "PBEsol": [-0.68, 1.19], "LDA": [-0.68, 1.21]}, "mean_stress_in_the_plane_GPa": {"r²SCAN+rVV10": 2.0, "PBEsol": 1.7, "LDA": 2.1}, "energy_over_the_stress-free_cell_meV_per_formula_unit": {"r²SCAN+rVV10": 5.2, "PBEsol": 5.2, "LDA": 5.6}}, "what_explains_them_in_r²SCAN+rVV10": {"by_element": {"Ti": {"mean_bond_A": 1.958, "shortest_bond_A": 1.954, "coordination": 6.0, "largest_shift_A": 0.0, "mean_PBEsol_born_charge_along_a_b_c_e": [6.39, 6.35, 7.63]}, "O": {"largest_shift_A": 0.01, "mean_PBEsol_born_charge_along_a_b_c_e": [-3.19, -3.18, -3.82]}}, "framework's_bonds": {"ideal": 48, "lost": 0, "new": 0}, "valence_edge": {"over_the_mean_potential_at_the_oxygen_cores_eV": 122.8, "elements'_shares": {"O": 0.98}}, "conduction_edge": {"over_the_mean_potential_at_the_oxygen_cores_eV": 124.99, "elements'_shares": {"Ti": 0.97}}}, "changes": {"from": "rutile TiO₂, as a (100) film at 0% biaxial strain", "1000 over the static permittivity normal to the film": {"r²SCAN+rVV10": -1.0, "PBEsol": -0.4, "LDA": -1.1, "methods_agree_on_the_sign": "yes"}, "1000 over the mean static permittivity": {"r²SCAN+rVV10": -1.4, "PBEsol": 0.5, "LDA": -1.3, "methods_agree_on_the_sign": "no"}, "the permittivity between fields of ±1 MV/cm normal to the film": {"r²SCAN+rVV10": 36.0, "PBEsol": 45.0, "LDA": 29.0, "methods_agree_on_the_sign": "yes"}, "the gap, in eV": {"r²SCAN+rVV10": -0.02, "PBEsol": 0.03, "LDA": -0.02, "HSE06": -0.01, "dielectric-dependent hybrid": -0.03, "methods_agree_on_the_sign": "no"}}, "r²SCAN+rVV10_structure": {"cell_A": [[4.574, 4.556, 0.0], [4.574, -4.556, 0.0], [-4.574, 0.0, -5.969]], "fractional_positions": {"Ti": "0.3750 0.8750 0.7500; 0.1250 0.6250 0.2500; 0.8750 0.3750 0.7500; 0.2500 0.2500 0.5000; 0.6250 0.1250 0.2500; 0.0000 0.0000 0.0000; 0.7500 0.7500 0.5000; 0.5000 0.5000 0.0000", "O": "0.3759 0.1795 0.7500; 0.3741 0.5705 0.7500; 0.0545 0.7509 0.5000; 0.4455 0.7491 0.5000; 0.1241 0.3205 0.2500; 0.1259 0.9295 0.2500; 0.1955 0.4991 0.0000; 0.8741 0.0705 0.7500; 0.8759 0.6795 0.7500; 0.5545 0.2509 0.5000; 0.9455 0.2491 0.5000; 0.6259 0.4295 0.2500; 0.3045 0.0009 0.0000; 0.6955 0.9991 0.0000; 0.6241 0.8205 0.2500; 0.8045 0.5009 0.0000"}}, "notes_on_the_results": {"doubts": ["The cell has a polar distortion in PBEsol but not in r²SCAN+rVV10 and the LDA, so their static permittivities lie on opposite sides of a polar instability.", "In PBEsol the cell is polar, so its permittivity may be a frozen ferroelectric's, and far from that at room temperature."]}, "run_times": ["a search with the learned potential PET-MAD, 3 runs (12 to 24 atoms): 54 to 64 s each on 16 vCPUs (AMD EPYC).", "PBEsol relaxation in VASP, 11 runs (12 to 24 atoms): 317 to 1,266 s each on 16 vCPUs (AMD EPYC, Intel Xeon).", "PBEsol forces on displaced atoms in VASP, 10 runs (24 atoms): 512 to 931 s each on 16 vCPUs (AMD EPYC, Intel Xeon).", "r²SCAN+rVV10 relaxation in VASP, 6 runs (12 to 24 atoms): 1,243 to 1,575 s each on 16 vCPUs (AMD EPYC).", "PBEsol permittivity and Born charges by perturbation theory in VASP, 3 runs (24 atoms): 827 to 1,226 s each on 16 vCPUs (AMD EPYC).", "r²SCAN+rVV10 forces on displaced atoms in VASP, 5 runs (24 atoms): 600 to 896 s each on 16 vCPUs (AMD EPYC, Intel Xeon).", "r²SCAN+rVV10 relaxation under constant forces in VASP, 2 runs (24 atoms): 754 to 1,454 s each on 16 vCPUs (AMD EPYC, Intel Xeon).", "r²SCAN+rVV10 levels on a fine mesh in VASP (24 atoms): 615 s on 16 vCPUs (AMD EPYC).", "PBEsol relaxation under constant forces in VASP (24 atoms): 478 s on 16 vCPUs (AMD EPYC).", "PBEsol levels on a fine mesh in VASP, 3 runs (24 atoms): 218 to 295 s each on 16 vCPUs (AMD EPYC).", "LDA relaxation in VASP, 4 runs (12 to 24 atoms): 345 to 1,297 s each on 16 vCPUs (AMD EPYC, Intel Xeon).", "LDA forces on displaced atoms in VASP, 2 runs (24 atoms): 286 to 840 s each on 16 vCPUs (AMD EPYC, Intel Xeon).", "LDA permittivity and Born charges by perturbation theory in VASP (24 atoms): 811 s on 16 vCPUs (AMD EPYC).", "LDA relaxation under constant forces in VASP (24 atoms): 202 s on 16 vCPUs (Intel Xeon).", "LDA levels on a fine mesh in VASP (24 atoms): 217 s on 16 vCPUs (AMD EPYC).", "HSE06 single point in VASP, 2 runs (24 atoms): 667 to 690 s each on 32 vCPUs (AMD EPYC).", "dielectric-dependent hybrid single point in VASP (24 atoms): 465 s on 32 vCPUs (AMD EPYC)."]}